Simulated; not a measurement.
{"formula": "FeRhSb6", "space_group": "C2/m", "property": "Bader charges", "method": {"name": "r²SCAN, with Bader's analysis of the density", "program": "our DFT code", "known_error": "In our tests on over 100 crystals, our DFT code's and VASP's mean charges of an element differed by 0.01 e in the median, and by about 0.3 e at most, in perchlorates, where our DFT code's match a calculation with all the electrons."}, "notes": ["Sites are numbered by element in the order of the structure's list, and are given only where an element's atoms differ by 0.05 e or more.", "A Bader charge is not an oxidation state: in a salt it's usually smaller, and in an alloy it also counts how the atoms share the space.", "Our own script averages the atoms' charges, and gives any maximum of the density on a bond between two like atoms of a non-metal or metalloid to those atoms.", "Electrons between the atoms, as in an electride, count as an atom's unless the density has a maximum there.", "The values leave out spin–orbit coupling.", "The remaining notes are on the crystal's structure and ground state.", "r²SCAN puts the magnetic metals Cr, Fe and Co too low in energy beside many of their compounds, so one that has been made can seem unstable, most of all where that element is among its competing phases.", "r²SCAN can give a metal moments that are too large, or that the real one lacks, and can choose the wrong order."], "structure": {"cell": {"a": 13.119, "b": 9.258, "c": 9.252, "beta": 135.18}, "sites": [["Fe", "4e", 0.25, 0.25, 0], ["Rh", "4f", 0.25, 0.25, 0.5], ["Sb", "4i", 0.1622, 0, 0.3146], ["Sb", "4i", 0.1598, 0, 0.0006], ["Sb", "8j", 0.0038, 0.3442, 0.8427], ["Sb", "8j", 0.1564, 0.161, 0.6594]], "relaxed_in": "r²SCAN", "starting_structure": "a calculated one from the Alexandria database"}, "values": {"mean_charges_e": {"Fe": 0.07, "Rh": -0.61, "Sb": 0.09}, "charges_of_unlike_sites_e": {"Sb1": 0.23, "Sb2": -0.05, "Sb3": 0.09, "Sb4": 0.09}, "mean_basin_volumes_Å3": {"Fe": 13.7, "Rh": 19.8, "Sb": 27.2}}, "ground_state": {"method": "r²SCAN", "program": "our DFT code", "energy_above_hull_meV_per_atom": 26, "magnetic_order": "antiferromagnetic"}, "run_times": {"this_property": ["Our DFT code, r²SCAN single point with Bader charges (32 atoms, 128 k-points, spin-polarised): 3.7 min on 16 vCPUs (AMD EPYC)."]}}